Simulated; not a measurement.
{"formula": "ZnAlPSe", "space_group": "R3m", "property": "point defect", "of": {"defect": "P vacancy"}, "method": {"name": "DD-RSH-CAM supercell at one k-point, with the atoms held where r²SCAN left them after a search in PBEsol, and corrected for its size", "program": "VASP 6.6.1, with our DFT code for the band gap and the permittivities, and pydefect 0.10.1 for the correction", "known_error": "Seven anion vacancies' levels were 0.2 eV from measured ones on average."}, "notes": ["Charges from +3 to −3 were calculated, in a supercell of 48 atoms whose images lie 10.4 Å apart. There, at one mean-value k-point, away from Γ, VASP relaxed 20 defect structures with PBEsol, and then, with r²SCAN, the best at each charge that the defect held. A relaxation stops, often at its first step in the second functional, once it is predicted to gain under 4 meV more in the first or 8 meV in the second, and that gain is counted. One that runs out of steps may have up to 50 meV left. The size correction (after Kumagai and Oba) uses a static permittivity of 9.4 to 9.6 by axis.", "The remaining notes are on the crystal's structure and ground state.", "The gap in r²SCAN is typically 20 to 30% too narrow, by our tests."], "caution": "Some of these results are doubtful; see the notes after them.", "structure": {"cell": {"a": 3.924, "c": 19.337}, "sites": [["Zn", "3a", 0, 0, 0], ["Al", "3a", 0, 0, 0.4908], ["P", "3a", 0, 0, 0.1207], ["Se", "3a", 0, 0, 0.617]], "relaxed_in": "r²SCAN", "starting_structure": "a calculated one, made by putting other elements into a structure from the Materials Project or the Crystallography Open Database and relaxing it with the learned potential PET-OMat"}, "values": {"host_band_gap_eV": 3.22, "stable_charges": [3, 1, 0, -1, -2, -3], "further_charges_may_be_stable": true, "transition_levels": [{"charges": "+3/+1", "above_valence_band_eV": 0.9, "below_conduction_band_eV": 2.31}, {"charges": "+1/0", "above_valence_band_eV": 1.79, "below_conduction_band_eV": 1.43}, {"charges": "0/-1", "above_valence_band_eV": 1.88, "below_conduction_band_eV": 1.33}, {"charges": "-1/-2", "above_valence_band_eV": 2.61, "below_conduction_band_eV": 0.6}, {"charges": "-2/-3", "above_valence_band_eV": 3.01, "below_conduction_band_eV": 0.2}]}, "ground_state": {"method": "r²SCAN", "program": "our DFT code", "energy_above_hull_meV_per_atom": 9, "magnetic_order": "none"}, "notes_on_the_results": {"notes": ["VASP then ran DD-RSH-CAM on seven of the defect's structures and on the perfect cell, with the atoms held. Those are the states that were stable in r²SCAN or might become so, and the hybrid hasn't tested any other charge. The valence-band top is the perfect cell's highest level, moved by r²SCAN's step from its k-point to the true top, and the gap of 3.2 eV is DD-RSH-CAM's by our DFT code. DD-RSH-CAM's share of exact exchange falls from 100% at short range to 15% at long range, which is the inverse of the crystal's electronic permittivity, and is half way between at 0.4 Å.", "As the Fermi level rises through the gap, the defect's charge goes from +3 to +1, then 0, then −1, then −2, then −3. (+3/+1) lies 0.90 eV above the valence-band top and 2.31 eV below the conduction-band bottom. It takes more than one electron at once (negative U), and there the charge +2 lies 0.22 eV higher. (+1/0) lies 1.79 eV above the valence-band top and 1.43 eV below the conduction-band bottom. (0/−1) lies 1.88 eV above the valence-band top and 1.33 eV below the conduction-band bottom. (−1/−2) lies 2.61 eV above the valence-band top and 0.60 eV below the conduction-band bottom. (−2/−3) lies 3.01 eV above the valence-band top and 0.20 eV below the conduction-band bottom.", "Counting from the valence-band top, the study from r²SCAN's energies, in HSE06's gap of 2.9 eV, has (+3/+1) at 0.67 eV; (+1/0) at 1.48 eV; (0/−1) at 1.67 eV; (−1/−2) at 2.07 eV; (−2/−3) at 2.76 eV. That puts (+3/+1) 2.24 eV, (+1/0) 1.43 eV, (0/−1) 1.24 eV, (−1/−2) 0.85 eV and (−2/−3) 0.15 eV below HSE06's conduction-band bottom.", "At a charge of +3, its nearest Zn (at first 2.33 Å away) moves about 0.7 Å outwards, and its 3 nearest Al (at first 2.37 Å away) move about 0.65 Å outwards. At a charge of +1, its nearest Zn (at first 2.33 Å away) moves about 0.65 Å inwards, and its 3 nearest Al (at first 2.37 Å away) move by up to 0.3 Å outwards and 0.2 Å inwards. At a charge of 0, with one unpaired electron and 59% of the atoms' spin on two Al and one Zn, one Zn atom nearby moves 1.1 Å towards the site, and then has 3 Se at 2.70 to 2.93 Å and 2 Al at 2.83 Å. At a charge of −1, one Zn atom nearby moves 1.0 Å towards the site, and then has 1 Al at 2.56 Å and 2 Se at 2.60 Å. At a charge of −2, with one unpaired electron and 54% of the atoms' spin on one Zn and one Al, one Zn atom nearby moves 2.2 Å, into the empty site, and then has 3 Al at 2.40 to 2.50 Å.", "That near the conduction-band bottom, and at so high a charge, (−2/−3) may not lie in the gap at all, given the error of the correction for the cell's size.", "At a charge of −2 it has in effect become Zn on P's site beside a vacancy of Zn. No barrier to that change was calculated, so a plain vacancy may persist, with other levels. Only the nearest neighbours are listed, so longer bonds may be left out.", "The study in r²SCAN has these doubts, which the hybrid hasn't tested. With the Fermi level at the valence-band top, Se on P's site and a distant vacancy of Se together cost 1.9 eV less, so there this vacancy may turn into such a pair.", "The charge 0 is stable by only 0.04 eV, which is within this method's error, so it may not be stable at all."]}, "run_times": {"this_property": ["Our DFT code, r²SCAN DFPT permittivity and Born charges with their ground state (4 atoms, 196 k-points, further k-points of its own for the field's response): 23 s on 4 vCPUs (AMD EPYC).", "Our DFT code, RPA@r²SCAN dielectric matrix at one q-point with its ground state (4 atoms, 4 k-points, 772 empty bands, 150 eV screening cutoff): 8 s on 4 vCPUs (AMD EPYC).", "Our DFT code, DD-RSH-CAM single point (4 atoms, 108 k-points): 16 s on 16 vCPUs (AMD EPYC).", "Our DFT code, r²SCAN single point (4 atoms, 108 k-points): 4 s on 4 vCPUs (Intel Xeon 6975P-C).", "Our DFT code, HSE06 single point (4 atoms, 108 k-points): 13 s on 16 vCPUs (AMD EPYC).", "Our DFT code, r²SCAN single point with band energies (4 atoms, 256 k-points, bands at 4 k-points): 7 s on 4 vCPUs (AMD EPYC).", "Our DFT code, r²SCAN DFPT Γ-point phonons, permittivity and Born charges with their ground state (4 atoms, 196 k-points, further k-points of its own for the field's response): 34 s on 4 vCPUs (AMD EPYC).", "pydefect, finite-size charge corrections, 29 runs: 2 to 3 s each on 4 vCPUs (AMD EPYC), summing to 63 s.", "Its runs, timed or not, include those on the perfect crystal, and the semilocal search for the defect's structures."]}}